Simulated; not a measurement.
{"formula": "CuScGeTe3", "space_group": "Cmcm", "property": "Bader charges", "method": {"name": "r²SCAN+rVV10, with Bader's analysis of the density", "program": "our DFT code", "known_error": "In our tests on over 100 crystals, our DFT code's and VASP's mean charges of an element differed by 0.01 e in the median, and by about 0.3 e at most, in perchlorates, where our DFT code's match a calculation with all the electrons."}, "notes": ["A Bader charge is not an oxidation state: in a salt it's usually smaller, and in an alloy it also counts how the atoms share the space.", "Our own script averages the atoms' charges, and gives any maximum of the density on a bond between two like atoms of a non-metal or metalloid to those atoms.", "Electrons between the atoms, as in an electride, count as an atom's unless the density has a maximum there.", "The values leave out spin–orbit coupling.", "The remaining notes are on the crystal's structure and ground state.", "r²SCAN+rVV10 puts Cu's and Ag's filled d levels too high, so such a compound's gap is typically 0.6 to 1.1 eV too narrow, and can close."], "caution": "The crystal's structure or ground state is in some doubt; see the notes after the results.", "structure": {"cell": {"a": 4.006, "b": 14.348, "c": 10.88}, "sites": [["Cu", "4c", 0, 0.4614, 0.25], ["Sc", "4a", 0, 0, 0], ["Ge", "4c", 0, 0.8247, 0.25], ["Te", "4c", 0, 0.0786, 0.25], ["Te", "8f", 0, 0.357, 0.0524]], "relaxed_in": "r²SCAN+rVV10", "starting_structure": "a calculated one from the Open Quantum Materials Database"}, "values": {"mean_charges_e": {"Cu": 0.08, "Sc": 1.65, "Ge": 0.45, "Te": -0.73}, "mean_basin_volumes_Å3": {"Cu": 14.0, "Sc": 11.7, "Ge": 22.6, "Te": 36.0}}, "ground_state": {"method": "r²SCAN+rVV10", "program": "our DFT code", "energy_above_hull_meV_per_atom": 118, "magnetic_order": "none"}, "notes_on_the_results": {"notes": ["The remaining notes are on the crystal's structure and ground state.", "The crystal's relaxation moved far from the starting structure."]}, "run_times": {"this_property": ["Our DFT code, r²SCAN+rVV10 single point with Bader charges (12 atoms, 288 k-points): 21 s on 16 vCPUs (AMD EPYC)."]}}